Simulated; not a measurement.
{"formula": "Nd4O4Se3", "space_group": "Amm2", "property": "elastic stiffness", "method": {"name": "r²SCAN, from the stresses under strains of about 1% with the atoms relaxed, at 0 K", "program": "our DFT code", "known_error": "In our tests of r²SCAN on semiconductors and insulators without moments, the bulk modulus was typically 6% from the measured one (167 crystals), and the shear modulus 4%, mostly too high (57)."}, "notes": ["The constants are the independent ones, in Voigt's notation, with x along a and y in the plane of a and b.", "The first three moduli are a polycrystal's, as Hill's means of Reuss's and Voigt's bounds, and they give the sound speeds and the Debye temperature. The hydrostatic bulk modulus is a single crystal's, in the limit of zero pressure. The minimum conductivity is Cahill's estimate of what vibrations alone would carry in the same solid fully disordered, at high temperature, and isn't the crystal's.", "An elastically stable crystal can still have unstable vibrations.", "With 4f held in the core, any softening from those electrons' order or their response to a strain is left out. In our tests on 19 such crystals of trivalent lanthanides, eight of them elements, the bulk modulus was typically 4% from the measured one.", "The remaining notes are on the crystal's structure and ground state.", "Nd is calculated as trivalent, with its 4f electrons held in the core, so their moment and levels are left out. Its PAW file is pslibrary's, regenerated with an added f projector that was set by agreement with VASP.", "The gap in r²SCAN is typically 20 to 30% too narrow, by our tests."], "caution": "Some of these results are doubtful; see the notes after them.", "structure": {"cell": {"a": 8.494, "b": 4.016, "c": 12.955}, "sites": [["Nd", "2a", 0, 0, 0], ["Nd", "2b", 0.5, 0, 0.017], ["Nd", "4c", 0.2367, 0, 0.6827], ["O", "2a", 0, 0, 0.5875], ["O", "2b", 0.5, 0, 0.6151], ["O", "4c", 0.244, 0, 0.087], ["Se", "2a", 0, 0, 0.3112], ["Se", "4c", 0.3541, 0, 0.3551]], "relaxed_in": "r²SCAN", "starting_structure": "a measured one from the Crystallography Open Database"}, "values": {"bulk_modulus_GPa": 88.0, "shear_modulus_GPa": 34.6, "young_modulus_GPa": 91.8, "poisson_ratio": 0.33, "elastically_stable": true, "elastic_constants_GPa": {"C11": 167, "C12": 49.6, "C13": 49.2, "C22": 184, "C23": 61.1, "C33": 129, "C44": 48.5, "C55": 8.8, "C66": 51.7}, "density_g_per_cm3": 6.6, "hydrostatic_bulk_modulus_GPa": 87.1, "bulk_modulus_bounds_GPa": [87.1, 88.9], "shear_modulus_bounds_GPa": [26.0, 43.2], "universal_anisotropy_index": 3.3, "bulk_over_shear_modulus": 2.54, "young_moduli_along_x_y_z_GPa": [144, 151, 102], "linear_compressibilities_along_x_y_z_per_TPa": [3.67, 2.77, 5.05], "longitudinal_sound_speed_km_per_s": 4.51, "transverse_sound_speed_km_per_s": 2.29, "mean_sound_speed_km_per_s": 2.57, "debye_temperature_K": 281, "minimum_lattice_thermal_conductivity_W_per_m_K": 0.68}, "measured": ["Measured: density 6.76 g/cm³ (directly measured density).", "Measured: density 6.86 g/cm³ (X-ray density)."], "ground_state": {"method": "r²SCAN", "program": "our DFT code", "energy_above_hull_meV_per_atom": 0, "magnetic_order_without_4f_moments": "none"}, "notes_on_the_results": {"notes": ["The crystal is so anisotropic that its polycrystal's shear modulus, and what follows from that, is only a rough guide."]}, "run_times": {"this_property": ["Our DFT code, r²SCAN relaxation in a fixed cell for the elastic constants, 7 runs (11 atoms, 96 k-points): from 11 s (1 step) to 32 s (6 steps) on 16 vCPUs (AMD EPYC), summing to 2.8 min."]}}